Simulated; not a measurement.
{"formula": "SrCa2AsCl3", "space_group": "P4/mmm", "property": "refractive index and optical absorption", "method": {"name": "r²SCAN+rVV10 by independent particles, moved to HSE06's gap, without excitons, local fields, phonons or spin–orbit coupling", "program": "dft", "known_error": "In our tests on 54 crystals with direct gaps over 1.2 eV, it missed the refractive index measured below the gap by 3% on average, while Abbe numbers were about a quarter too high, and absorption near the edge was often only half the measured."}, "notes": ["The onsets share the error of HSE06's gap. In our tests on 150 semiconductors to which it gave 1 to 4 eV, HSE06 missed the measured gap by 0.3 eV on average, and was up to about 1 eV too narrow in ionic ones.", "The remaining notes are on the crystal's structure and ground state.", "The gap in r²SCAN+rVV10 is typically 20 to 30% too narrow, by our tests."], "structure": {"cell": {"a": 5.788, "c": 5.952}, "sites": [["Sr", "1a", 0, 0, 0], ["Ca", "2e", 0, 0.5, 0.5], ["As", "1b", 0, 0, 0.5], ["Cl", "1d", 0.5, 0.5, 0.5], ["Cl", "2f", 0, 0.5, 0]], "relaxed_in": "r²SCAN+rVV10", "starting_structure": "a calculated one from the Open Quantum Materials Database"}, "values": {"refractive_index_at_long_wavelengths": 2.02, "electronic_permittivity": 4.1, "refractive_index_at_589_nm": 2.18, "refractive_index_at_589_nm_by_polarisation": {"across c": 2.21, "along c": 2.13}, "birefringence_at_long_wavelengths": 0.033, "birefringence_at_589_nm": 0.073, "abbe_number": null, "onset_of_direct_absorption_at_1_per_μm_eV": 2.4, "onset_above_band_gap_eV": 0.05, "onset_of_direct_absorption_at_10_per_μm_eV": 3.02, "direct_absorption_at_589_nm_per_μm": 0, "efficiency_of_an_ideal_solar_cell_0.5_μm_thick_by_direct_absorption_percent": 13.8}, "ground_state": {"method": "r²SCAN+rVV10", "program": "dft", "energy_above_hull_meV_per_atom": 41, "magnetic_order": "none"}, "notes_on_the_results": {"notes": ["Every transition is moved up by 0.56 eV, which makes the least direct gap 2.35 eV, as in HSE06. That is also its band gap.", "The transition across r²SCAN+rVV10's least direct gap, at Γ, is allowed: its Kane energy 2|p|²/m is 1.87 eV, as a mean over polarisations (2.8 across c and 0.00 along c). That is summed over the 3 transitions within about 0.03 eV of the lowest.", "Some polarisation reaches 1 per μm at 2.38 eV, and at 2.78 eV all of them do, a spread of 0.40 eV. By axis, it is first reached at 2.38 eV across c and 2.78 eV along c.", "Up to 9 eV, the mean ε₂, smoothed by 0.1 eV, has peaks of 3.2 at 6.7 eV and 4.3 at 7.6 eV.", "The mean index rises by 0.1819 from 656 to 486 nm, for an Abbe number of 6.5, which doesn't count, since the crystal absorbs at or near those wavelengths.", "Sunlight (AM1.5G) offers 8.3 mA/cm² above the band gap of 2.35 eV, of which a film 500 nm thick on a mirror, with no reflection at its front, absorbs 7.3. With only the radiative loss of a perfect absorber with that gap, a film's efficiency would be 13.8%."]}, "run_times": {"this_property": ["HSE06 single point with band energies (7 atoms, 54 k-points, bands at 2 k-points): 19 s on 16 vCPUs (Intel Xeon).", "r²SCAN+rVV10 single point with independent-particle optics (7 atoms, 5×5×5 k-mesh, 84 bands, k·p interpolation between the k-points): 40 s on 4 vCPUs (Intel Xeon).", "r²SCAN+rVV10 single point with independent-particle optics (7 atoms, 5×5×5 k-mesh, 1 k-point for the optics, 29 empty bands): 20 s on 4 vCPUs (Intel Xeon).", "Together these used 9.1 vCPU-minutes."]}}